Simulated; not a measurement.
{"formula": "Y3CuAu3", "space_group": "Imm2", "property": "orbital make-up of the electronic states", "method": {"name": "r²SCAN, with Löwdin's projections of the states", "program": "our DFT code", "known_error": "In our tests on 61 crystals, our DFT code and VASP agreed within 0.05 eV on a centre and 1 point on a share nine times in ten, but another choice of orbitals often changes a share by 10 to 60% of itself, and typically moves a centre by 0.1 eV, or by 0.3 for an early metal's d and 0.7 for a metal's p."}, "notes": ["Our DFT code projects the states on free atoms' orbitals, made orthogonal by Löwdin's method, and our own script averages over energy, so counts and shares are approximate.", "A shell's centre is the mean energy of the middle 80% of its filled states, over all its element's atoms, and its marks are the means around their 10% and 90% points. Its count includes its share of the bonds, so a formally empty shell has one too.", "Energies are from the Fermi level, and states are counted down to −12 eV, or −17 for Y 4d. A shell may have gaps between its marks, so its centre is a mean and needn't be a level. Weight in a distant band can pull a mark far out, and the centre too.", "Densities of states are of both spins, and are converged to about 5%, except beside narrow peaks and in dips. Those at the Fermi level are averaged over about 0.1 eV, so beside a steep edge they take in its tail.", "The rest of the states lies in shells that aren't named, such as most elements' outer s, or in no orbital, as between the atoms. Most metals' empty p shells aren't projected on, so their neighbours' counts and shares take in part of that weight.", "The d shell of Y is wide enough to take in part of the neighbours' states, so its weight in the filled states and at the Fermi level can be too high.", "These states are calculated without spin–orbit coupling, which would split Au 5d."], "values": {"filled_shells": {"Y 4d": {"electrons_per_atom": 2.1, "centre_eV": -2.42, "lower_mark_eV": -5.8, "upper_mark_eV": -0.2}, "Cu 3d": {"electrons_per_atom": 9.7, "centre_eV": -3.03, "lower_mark_eV": -4.4, "upper_mark_eV": -2.5}, "Au 5d": {"electrons_per_atom": 9.6, "centre_eV": -5.15, "lower_mark_eV": -6.0, "upper_mark_eV": -3.9}}, "states_at_the_fermi_level_per_eV_per_atom": 0.61, "mean_states_per_eV_per_atom_in_ranges_from_the_fermi_level": {"−1.5 to 0 eV": 0.5, "−0.3 to 0 eV": 0.7, "0 to 0.3 eV": 0.61, "0 to 1.5 eV": 0.75}, "shares_at_the_fermi_level_percent": {"Y 4d": 63, "Au 5d": 3, "Cu 3d": 1, "the rest": 32}, "states_at_the_fermi_level_per_eV_per_atom_of_its_element": {"Y 4d": 0.9, "Cu 3d": 0.058, "Au 5d": 0.046}}, "structure": {"cell": {"a": 3.738, "b": 4.457, "c": 18.853}, "sites": [["Y", "2a", 0, 0, 0], ["Y", "2a", 0, 0, 0.3696], ["Y", "2b", 0, 0.5, 0.1817], ["Cu", "2b", 0, 0.5, 0.614], ["Au", "2a", 0, 0, 0.5389], ["Au", "2a", 0, 0, 0.8388], ["Au", "2b", 0, 0.5, 0.745]], "relaxed_in": "r²SCAN", "starting_structure": "a calculated one from the Alexandria database"}, "ground_state": {"method": "r²SCAN", "program": "our DFT code", "energy_above_hull_meV_per_atom": 58, "magnetic_order": "none"}, "notes_on_the_results": {"notes": ["Within 1.5 eV of the Fermi level the density of states, per eV and atom and averaged over about 0.1 eV, is highest (1.00) at +1.00 eV. Within 1.5 eV of the Fermi level it is lowest (0.31) at −1.10 eV."]}, "run_times": {"this_property": ["Our DFT code, r²SCAN single point with density of states (7 atoms, 10×10×10 k-mesh, 18×18×18 k-mesh for the density of states): 78 s on 16 vCPUs (AMD EPYC)."]}}